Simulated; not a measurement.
{"formula": "YTiTaO6", "space_group": "P-31c", "property": "elastic stiffness", "method": {"name": "r²SCAN, from the stresses under strains of about 1% with the atoms relaxed, at 0 K", "program": "dft", "known_error": "In our tests of r²SCAN on semiconductors and insulators without moments, the bulk modulus was typically 6% from the measured one (167 crystals), and the shear modulus 4%, mostly too high (57)."}, "notes": ["The constants are the independent ones, in Voigt's notation, with x along a and y in the plane of a and b.", "The first three moduli are a polycrystal's, as Hill's means of Reuss's and Voigt's bounds, and they give the sound speeds and the Debye temperature. The hydrostatic bulk modulus is a single crystal's, in the limit of zero pressure. The minimum conductivity is Cahill's estimate of what vibrations alone would carry in the same solid fully disordered, at high temperature, and isn't the crystal's.", "An elastically stable crystal can still have unstable vibrations.", "The values leave out spin–orbit coupling.", "The remaining notes are on the crystal's structure and ground state.", "In a wide-gap oxide of Ti, V, Nb, Ta, Mo or W, the gap in r²SCAN is typically 0 to 15% below the measured edge of absorption, by our tests."], "structure": {"cell": {"a": 5.166, "c": 9.679}, "sites": [["Y", "2b", 0, 0, 0], ["Ti", "2c", "1/3", "2/3", 0.25], ["Ta", "2d", "2/3", "1/3", 0.25], ["O", "12i", 0.0032, 0.3621, 0.1395]], "relaxed_in": "r²SCAN", "starting_structure": "a calculated one from the Alexandria database"}, "values": {"bulk_modulus_GPa": 169, "shear_modulus_GPa": 79.1, "young_modulus_GPa": 205, "poisson_ratio": 0.3, "elastically_stable": true, "elastic_constants_GPa": {"C11": 331, "C12": 152, "C13": 109, "C33": 193, "C44": 81.7, "C15": 25.4}, "density_g_per_cm3": 6.14, "hydrostatic_bulk_modulus_GPa": 160, "bulk_modulus_bounds_GPa": [160, 177], "shear_modulus_bounds_GPa": [75.1, 83.0], "universal_anisotropy_index": 0.63, "bulk_over_shear_modulus": 2.13, "young_moduli_along_x_y_z_GPa": [225, 225, 144], "linear_compressibilities_along_x_y_z_per_TPa": [1.21, 1.21, 3.81], "longitudinal_sound_speed_km_per_s": 6.68, "transverse_sound_speed_km_per_s": 3.59, "mean_sound_speed_km_per_s": 4.01, "debye_temperature_K": 515, "minimum_lattice_thermal_conductivity_W_per_m_K": 1.4}, "ground_state": {"method": "r²SCAN", "program": "dft", "energy_above_hull_meV_per_atom": 34, "magnetic_order": "none"}, "notes_on_the_results": {"notes": ["The remaining notes are on the crystal's structure and ground state.", "The crystal lies 34 meV per atom above another structure of this formula, one built by analogy with a form of HoTiTaO₆, in space group P2_1/c."]}, "run_times": {"this_property": ["r²SCAN relaxation in a fixed cell for the elastic constants, 5 runs (18 atoms, 108 k-points): from 6 s (1 step) to 19 s (5 steps) on 16 vCPUs (Intel Xeon), summing to 72 s."]}}